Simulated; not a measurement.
{"film": "amorphous In–Ga–Zn oxide (In:Ga:Zn = 1:3:6)", "defect": "one added H", "method": "Plane-wave PAW DFT in VASP 6.6.1, with the potentials In_d, Ga_d_GW, Zn, O and H, at 450 eV, in a periodic amorphous cell of about 72 metal atoms, made self-consistent at the one k-point (¼, ¼, ¼). Each run begins with a rough one in PBEsol, which in a charged cell gives a BRMIX warning, as it starts from neutral atoms. Every run is a single point at a structure that r²SCAN relaxed in our DFT code, in a cell that a learned potential had quenched. A defect's structure is a minimum from a search about one site. It needn't be the lowest there, nor its charge the stable one. The cell has one defect for about 100 O, and a uniform background cancels any charge. Its O are matched to the perfect film's by the least movement, which also names any vacant site, and a distance from the defect is from the nearest of that site and its H. r²SCAN and LAK are meta-GGAs, and HSE06 is a screened hybrid. A shift is a core electron's binding energy, as XPS sees it, less its element's mean in the perfect cell. An initial-state shift has no hole, and is that of the depth of r²SCAN's 1s level, for the metals too. A shift with the hole comes from the cost in total energy of taking an electron from one atom's O 1s, In 3d, Ga 2p or Zn 2p shell and out of the cell, while the valence electrons relax, without spin, and the atoms and the other core electrons are held. That cost less the 1s level's depth is set against its mean over eight O, or two atoms of that metal, drawn at random from the perfect cell, and the difference is added to the initial-state shift. A defect's cell is aligned with the perfect one on the levels of the half of the atoms that lie furthest from the defect. The atoms described are any hydroxyl's O, the nearest metal to any H on metal and, where electrons are trapped, the nearby metal or pair of metals whose spheres gain most s electrons in r²SCAN. Beside an H, those must also match the metals that hold the electrons in our DFT code. If that leaves no O or no metal, the most changed one is added, which is that within 4 Å whose 1s level the defect moves most, up or down. In, Ga and Zn count as bonded to O within 2.65, 2.35 and 2.5 Å, and to H within 2.45, 2.2 and 2.25, and H to O within 1.3.", "film's_making": "The film is modelled by 8 cubic, periodic and stoichiometric cells of 154 atoms, with no surface and no hydrogen of their own. A learned potential cooled each from a melt, at 10 K/ps from 1,900 to 700 K, at no pressure. r²SCAN relaxed the cells to zero pressure, though a cube keeps a shear stress of about 1 GPa, and aged them: it put a vacancy (neutral, and +2) or a proton at each O, or a hydride beside each metal atom, relaxed, undid that and relaxed again, and kept any form that was over 0.04 eV lower with no O–O or metal–metal bond. A wider search can still find lower ones. A sputtered or ALD film isn't made so, and its structure may differ.", "known_errors": "An initial-state shift can have the wrong sign beside a defect: in our first 450 or so defects, r²SCAN's hole added 0.4 to 1.0 eV at a hydroxyl, and took 0.3 to 1.0 eV from a metal with trapped electrons, 0.2 ± 0.1 from a hydride's metal and 0.1 ± 0.2 from an O beside a vacancy. Beside a charged defect that was alone, with no free carriers, the shifts would be roughly 0.2 eV higher for each positive charge and lower for each negative one, which can be 100% of them, and that isn't added. The few drawn atoms leave the zero of the shifts with a hole unsure by about 0.04 eV, or 8% of a shift of 0.5 eV. In five defects' cells, a cutoff of 600 eV or four k-points moved r²SCAN's shifts by at most 0.01 eV, or 2% of their mean size. Between gases, such shifts were within about 5% of those of PySCF with all electrons, though each metal had only two or three gases. No larger cell was tried, and no second code has repeated a film.", "lab_check": "Against hydroxyls' measured O 1s shifts in eight crystalline hydroxides and oxyhydroxides, r²SCAN's were 14% (0.16 eV) off on average, mostly too small, which passes our bar of 25%. LAK's and HSE06's were 12% off. In amorphous InGaZnO₄, ZnGa₂O₄ and ZnAl₂O₄, seven separations of O 1s from a metal's line, less the same in that metal's own oxide, were 92% (0.23 eV) off in r²SCAN, which misses that bar, though the sources themselves scatter by 0.1 to 0.3 eV. The shifts of metal–metal bonds in GaSe and InSe had the right sign and were 33% too small, but are too few for a test. No shift at a vacancy or a hydride was checked.", "series": "XPS shifts: added H atoms in amorphous In–Ga–Zn oxide (In:Ga:Zn = 1:3:6)", "cell": {"name": "cell 5, site 107", "atoms_with_no_defect": "In7 Ga21 Zn42 O84", "side_Å": 12.36, "film's_density_g/cm³": 5.44}, "charge": "−1", "hydrogen_is": "H on metal", "atoms_within_4_Å_of_the_defect_or_described_below,_by_their_numbers_in_this_cell,_xyz_in_Å": "H 154: 0.00 0.00 0.00; Zn 33: -1.12 1.19 0.27; Zn 34: 1.46 0.86 0.02; O 110: 0.54 -2.07 -0.90; O 128: 0.68 1.96 1.47; O 89: -2.79 0.24 -0.49; Ga 15: -0.33 -1.54 -2.39; O 102: -1.22 2.31 -1.36; Zn 39: 0.20 1.74 -2.57; O 147: 1.92 1.82 -1.63; O 90: 3.09 -0.13 -0.37; O 123: -0.40 0.04 -3.23; Ga 20: -2.93 -1.60 -0.29; O 153: -1.96 -2.63 0.79; Zn 50: -0.19 -3.35 0.38; O 142: -0.61 -0.05 3.38; O 97: -2.38 1.87 1.63; In 0: 2.65 -2.09 -0.86; Ga 10: 0.45 1.49 3.23; O 122: -2.17 -2.04 -2.08; Zn 47: -2.39 0.36 2.94; Zn 52: -2.86 1.35 -2.14", "about_this_form": ["This form came from a search for H on metal, which usually isn't the lowest at this charge: in r²SCAN a hydroxyl beside a metal–metal bond is often lower."], "atoms": [{"line": "O 1s of atom 128", "is": "the most changed O within 4 Å", "neighbours_(and_how_many_O_each_metal_has)": "Ga at 1.84 Å (4 O), Zn at 1.94 Å (4 O), Zn at 1.98 Å (3 O), Zn at 2.30 Å (4 O)", "from_the_defect_Å": 2.55, "in_the_perfect_film": "Ga at 1.88 Å (4 O), Zn at 2.00 Å (4 O), Zn at 2.06 Å (5 O), Zn at 2.09 Å (4 O)", "moved_from_there_Å": 0.22, "initial-state_shift_in_r²SCAN_eV": -0.07, "of_which_the_change_from_the_perfect_film_eV": -0.74, "shift_with_the_hole_eV": {"r²SCAN": -0.02, "LAK": -0.04, "HSE06": -0.05}}, {"line": "Zn 2p of atom 33", "is": "the nearest metal to an H on metal", "neighbours": "O at 1.98, 1.99, 2.07 and 2.30 Å; H at 1.65 Å; nearest metal Zn at 2.61 Å", "from_the_defect_Å": 1.65, "in_the_perfect_film": "O at 1.92, 1.99, 2.00 and 2.05 Å; nearest metal Zn at 3.04 Å", "moved_from_there_Å": 0.21, "initial-state_shift_in_r²SCAN_eV": 0.1, "of_which_the_change_from_the_perfect_film_eV": -0.07, "shift_with_the_hole_eV": {"r²SCAN": -0.17, "LAK": -0.2, "HSE06": -0.24}}], "other_atoms_within_4_Å": {"columns": "the atom (and its neighbours), its distance from the defect in Å, its initial-state shift in r²SCAN, and the change in that from the perfect film, in eV", "rows": ["Zn 34 (3 O and 1 H, was 5 O) 1.70 0.38 0.27", "O 110 (InGaZn) 2.32 -0.52 -0.15", "O 89 (InGaZn2) 2.84 -0.19 -0.12", "Ga 15 (4 O) 2.86 0.00 -0.02", "O 102 (Zn4) 2.94 -0.30 0.07", "Zn 39 (4 O) 3.10 -0.35 -0.12", "O 147 (Zn4) 3.11 -0.38 0.07", "O 90 (InZn3) 3.11 -0.21 0.37", "O 123 (GaZn2, was GaZn3) 3.26 0.06 -0.40", "Ga 20 (4 O, was 5 O) 3.35 -0.35 0.10", "O 153 (GaZn2) 3.38 -0.60 0.22", "Zn 50 (4 O, was 5 O) 3.38 -0.41 0.07", "O 142 (Ga2Zn) 3.44 0.46 -0.08", "O 97 (InZn3) 3.44 -0.14 -0.05", "In 0 (5 O) 3.49 -0.56 -0.12", "Ga 10 (4 O) 3.59 0.01 -0.26", "O 122 (InGa2Zn) 3.63 0.36 0.17", "Zn 47 (4 O) 3.81 -0.12 -0.09", "Zn 52 (4 O, was 5 O) 3.82 0.07 0.16"]}, "initial-state_shifts_in_r²SCAN_of_the_cell's_84_O": {"mean_change_from_the_perfect_film_of_the_11_within_4_Å_eV": -0.06, "greatest_eV": {"here": 1.0, "at_the_same_sites_in_the_perfect_film": 1.12}, "number_over_+0.8_eV": {"here": 2, "at_the_same_sites_in_the_perfect_film": 2}}, "rough_addition_to_the_shifts_beside_the_defect_if_it_were_alone,_with_no_background_or_free_carriers,_as_a_point_charge_in_the_film's_calculated_static_permittivity_eV": -0.23, "mean_seconds_for_one_hole_on_16_vCPUs,_with_the_last_two_starting_from_r²SCAN's_orbitals": {"the start in PBEsol": 192, "r²SCAN": 257, "LAK": 336, "HSE06": 2410}, "run_times": ["r²SCAN ground state, with core levels and field gradients, in VASP, 2 runs (154 to 155 atoms): 549 to 551 s each on 16 vCPUs (AMD EPYC).", "single points with a core hole in r²SCAN, then LAK, then HSE06, in VASP, 2 runs (155 atoms): 3,007 to 3,384 s each on 16 vCPUs (AMD EPYC).", "LAK ground state, with core levels and field gradients, in VASP (155 atoms): 527 s on 16 vCPUs (Intel Xeon).", "HSE06 ground state, with core levels and field gradients, in VASP (155 atoms): 2,843 s on 16 vCPUs (AMD EPYC)."]}